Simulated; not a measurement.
{"formula": "Zr6RhAl2", "space_group": "P-62m", "property": "orbital make-up of the electronic states", "method": {"name": "r²SCAN, with Löwdin's projections of the states", "program": "our DFT code", "known_error": "In our tests on 61 crystals, our DFT code and VASP agreed within 0.05 eV on a centre and 1 point on a share nine times in ten, but another choice of orbitals often changes a share by 10 to 60% of itself, and typically moves a centre by 0.1 eV, or by 0.3 for an early metal's d and 0.7 for a metal's p."}, "notes": ["Our DFT code projects the states on free atoms' orbitals, made orthogonal by Löwdin's method, and our own script averages over energy, so counts and shares are approximate.", "A shell's centre is the mean energy of the middle 80% of its filled states, over all its element's atoms, and its marks are the means around their 10% and 90% points. Its count includes its share of the bonds, so a formally empty shell has one too.", "Energies are from the Fermi level, and states are counted down to −12 eV, or −17 for Zr 4d and Al 3p. A shell may have gaps between its marks, so its centre is a mean and needn't be a level. Weight in a distant band can pull a mark far out, and the centre too.", "Densities of states are of both spins, and are converged to about 5%, except beside narrow peaks and in dips. Those at the Fermi level are averaged over about 0.1 eV, so beside a steep edge they take in its tail.", "The rest of the states lies in shells that aren't named, such as most elements' outer s, or in no orbital, as between the atoms. Most metals' empty p shells aren't projected on, so their neighbours' counts and shares take in part of that weight."], "structure": {"cell": {"a": 8.009, "c": 3.355}, "sites": [["Zr", "3f", 0.4026, 0, 0], ["Zr", "3g", 0.7401, 0, 0.5], ["Rh", "1a", 0, 0, 0], ["Al", "2d", "1/3", "2/3", 0.5]], "relaxed_in": "r²SCAN", "starting_structure": "a calculated one from the Alexandria database"}, "values": {"filled_shells": {"Zr 4d": {"electrons_per_atom": 3.0, "centre_eV": -1.51, "lower_mark_eV": -3.8, "upper_mark_eV": -0.3}, "Rh 4d": {"electrons_per_atom": 8.2, "centre_eV": -3.31, "lower_mark_eV": -3.9, "upper_mark_eV": -1.9}, "Al 3p": {"electrons_per_atom": 2.4, "centre_eV": -1.96, "lower_mark_eV": -4.3, "upper_mark_eV": -0.5}}, "states_at_the_fermi_level_per_eV_per_atom": 1.12, "mean_states_per_eV_per_atom_in_ranges_from_the_fermi_level": {"−1.5 to 0 eV": 1.12, "−0.3 to 0 eV": 1.02, "0 to 0.3 eV": 0.9, "0 to 1.5 eV": 0.71}, "shares_at_the_fermi_level_percent": {"Zr 4d": 73, "Al 3p": 7, "Rh 4d": 4, "the rest": 16}, "states_at_the_fermi_level_per_eV_per_atom_of_its_element": {"Zr 4d": 1.22, "Rh 4d": 0.36, "Al 3p": 0.38}}, "ground_state": {"method": "r²SCAN", "program": "our DFT code", "energy_above_hull_meV_per_atom": 1, "magnetic_order": "none"}, "notes_on_the_results": {"notes": ["Within 1.5 eV of the Fermi level the density of states, per eV and atom and averaged over about 0.1 eV, is highest (1.64) at −0.50 eV. It stays above half of that from −1.48 to −0.33 eV. Within 1.5 eV of the Fermi level it is lowest (0.60) at +0.80 eV."]}, "run_times": {"this_property": ["Our DFT code, r²SCAN single point with density of states (9 atoms, 275 k-points, 2,000-point k-mesh for the density of states): 19 s on 16 vCPUs (AMD EPYC)."]}}